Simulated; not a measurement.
{"formula": "CuPtS4", "space_group": "C2/c", "property": "plasma frequency and Fermi velocity", "method": {"name": "r²SCAN+rVV10", "program": "The DFT code and BoltzTraP2 26.3.1", "known_error": "In our tests on 28 metals, its plasma frequencies missed the measured ones by 13% in the median and were mostly too high, most of all in the magnets Fe and FeSn, at 1.7 and 2.6 times the measured."}, "notes": ["BoltzTraP2 interpolated the bands from 632 irreducible k-points. The sums over the Fermi surface are at 300 K, without spin–orbit coupling. The plasma frequency is Drude's, unscreened. All electrons are taken to have one mean free path λ, which isn't calculated. Correlations that make electrons heavier are left out.", "These are the figures of the magnetic order that is given, and can change much with that order."], "caution": "Some of these results are doubtful; see the notes after them.", "structure": {"cell": {"a": 12.09, "b": 8.763, "c": 5.447, "beta": 115.51}, "sites": [["Cu", "4e", 0, 0.2206, 0.25], ["Pt", "4c", 0.25, 0.25, 0], ["S", "8f", 0.0695, 0.1413, 0.9482], ["S", "8f", 0.1863, 0.309, 0.5474]], "relaxed_in": "r²SCAN+rVV10", "starting_structure": "a calculated one from the Alexandria database"}, "values": {"plasma_frequency_eV": 0.51, "rms_fermi_velocity_1e5_m_per_s": 1.24, "resistivity_times_mean_free_path_1e-16_ohm_m2": 268, "lowest_plasma_frequency_eV": 0.21, "highest_plasma_frequency_eV": 0.76, "resistivity_times_mean_free_path_along_best_axis_1e-16_ohm_m2": 134, "resistivity_times_mean_free_path_along_worst_axis_1e-16_ohm_m2": null}, "ground_state": {"method": "r²SCAN+rVV10", "program": "dft", "energy_above_hull_meV_per_atom": 146, "magnetic_order": "antiferromagnetic"}, "notes_on_the_results": {"notes": ["The plasma frequency is 0.76 eV at 11° from the normal to the bc plane, 0.39 at 11° from c and 0.21 along b, with a root mean square of 0.51. On their own k-mesh, these sums have 0.14 states per eV and atom at the Fermi level.", "The resistivity times λ is 134 × 10⁻¹⁶ Ω m² at 13° from the normal to the bc plane, 349 at 13° from c and 1200 along b, with a harmonic mean of 268. A product of over 999 isn't given as a value, since it is only rough, and the k-mesh's noise can make it far too low.", "In this method it has few carriers, whose number rests on a slight overlap of the bands, so these figures are only rough.", "The remaining notes are on the crystal's structure and ground state.", "Only some starts reach its moments, and DFT often gives such a metal moments that the real one lacks, so this one's may not be real.", "The ground state's bands, in r²SCAN+rVV10, touch or overlap only slightly, and that functional can close a real gap."]}, "run_times": {"this_property": ["r²SCAN+rVV10 single point with band energies, 5 runs (12 atoms, 320 k-points, spin-polarised): from 31 s (bands at 84 k-points) to 88 s (bands at 320 k-points) on 16 vCPUs (AMD EPYC), summing to 5.2 min.", "BoltzTraP2, band interpolation and Boltzmann transport, 3 runs (12 atoms): from 2 s (6 bands, 222 irreducible k-points) to 4 s (6 bands, 632 irreducible k-points) on 4 vCPUs (AMD EPYC), summing to 9 s.", "Together these used 83 vCPU-minutes."]}}